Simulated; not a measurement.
{"formula": "C5H11KO8S", "space_group": "P2_1", "property": "second-order optical susceptibility", "method": {"name": "r²SCAN perturbation theory to third order, for the electrons at low frequency with the ions held, on the structure from r²SCAN+rVV10", "program": "The DFT code, with our own scripts for the figures over directions", "known_error": "In our tests on 17 crystals with gaps over 1.5 eV in r²SCAN, a main entry was typically 15% from the one measured with infrared light and at worst 3 times it, in NaNO₂, and small entries were far rougher."}, "notes": ["The response has local fields but no excitons, and keeps r²SCAN's own gap, which is about 6.0 eV on its k-mesh, though a mesh can miss the band edges.", "d is half of χ⁽²⁾, in Voigt's notation with x along a, y along b and z normal to both. Symmetry, and Kleinman's at low frequency, gives the entries that aren't listed, and all change sign in the inverted crystal.", "A powder's d is Kurtz and Perry's root mean square over orientations, which ignores phase matching. The largest d is a size, without its sign.", "Miller's ratio is the powder's d over the cube of the mean linear susceptibility.", "The groups that contain hydrogen are held in one orientation here. In a real crystal such groups often turn or are disordered, which can average their share of the effect away.", "The remaining notes are on the crystal's structure and ground state.", "The gap in r²SCAN+rVV10 is typically 20 to 30% too narrow, by our tests."], "structure": {"cell": {"a": 5.302, "b": 8.932, "c": 9.626, "beta": 103.32}, "sites": [["K", "2a", -0.0019, 0.0003, 0.4351], ["H", "2a", 0.0635, 0.2718, 0.076], ["H", "2a", 0.0378, 0.5468, 0.9057], ["H", "2a", 0.107, 0.2365, 0.7534], ["H", "2a", 0.1267, 0.9679, 0.8098], ["H", "2a", 0.1631, 0.2723, 0.3131], ["H", "2a", 0.2111, 0.6175, 0.1597], ["H", "2a", 0.4133, 0.0225, 0.1283], ["H", "2a", 0.4477, 0.9327, 0.6758], ["H", "2a", 0.4255, 0.4021, 0.1401], ["H", "2a", 0.4558, 0.6852, 0.6397], ["H", "2a", 0.5116, 0.7899, 0.063], ["C", "2a", 0.1387, 0.7588, 0.9168], ["C", "2a", 0.173, 0.8515, 0.7889], ["C", "2a", 0.2194, 0.7385, 0.1799], ["C", "2a", 0.308, 0.817, 0.0581], ["C", "2a", 0.4451, 0.8562, 0.7641], ["O", "2a", 0.0007, 0.7991, 0.6618], ["O", "2a", 0.0193, 0.2992, 0.8117], ["O", "2a", 0.1903, 0.6052, 0.8985], ["O", "2a", 0.2698, 0.9742, 0.0622], ["O", "2a", 0.305, 0.6893, 0.451], ["O", "2a", 0.3166, 0.1796, 0.6529], ["O", "2a", 0.4522, 0.2145, 0.264], ["O", "2a", 0.4829, 0.9198, 0.378], ["S", "2a", 0.4429, 0.7594, 0.3524]], "relaxed_in": "r²SCAN+rVV10", "starting_structure": "a measured one from the Crystallography Open Database"}, "values": {"powder_d_pm_per_V": 0.25, "largest_d_with_pump_and_harmonic_polarised_alike_pm_per_V": 0.43, "light_polarised_for_that_d": "at θ = 81° from z and φ = 147° from x", "d_pm_per_V": {"d16": -0.38, "d22": 0.15, "d14": 0.08, "d23": 0.03}, "refractive_indices_for_light_polarised": {"along b": 1.571, "at θ = 66° from z and φ = 0° from x": 1.591, "at θ = 24° from z and φ = 180° from x": 1.599}, "miller_ratio_pm_per_V": 0.07}, "ground_state": {"method": "r²SCAN+rVV10", "program": "dft", "energy_above_hull_meV_per_atom": 177, "magnetic_order": "none"}, "run_times": {"this_property": ["r²SCAN DFPT Raman tensors and χ⁽²⁾ with their ground state (52 atoms, 12 k-points, 24-point k-mesh for the density and further k-points of its own for the field's response): 90 s on 16 vCPUs (Intel Xeon)."]}}